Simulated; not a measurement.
{"fragment": "SiCl3OC(CH3)(CHC(CH3)(O))", "formula": "SiC5H7O2Cl3", "face": "IrSi(011)", "about": "Part of a network of reactions for the thermal atomic layer deposition of IrSi on itself. The slab was cut from the crystal at rev-vdW-DF2's lattice (a = 5.556, b = 3.295, c = 6.265 Å), and is 7.4 Å thick, with its lowest 50% of atoms held and Si outermost. In rev-vdW-DF2 it had the lowest surface energy, by only 1 to 3%, of 38 endings of 9 low-index faces that aren't polar, each in its smallest cell, at chemical potentials midway between those of the film's equilibria with its two neighbouring solids. In rev-vdW-DF2's tests of this slab with Cl, CO and an adatom, a finer k-mesh than the energies' moved an energy of adsorption by up to 0.03 eV (1.6%), and more held layers by 0.07 eV (4.1%), where the percentages are of those energies' mean size.", "method": "Plane-wave PAW DFT. rev-vdW-DF2 made the structures and vibrations, from starts that learned potentials proposed, and r²SCAN+rVV10, optB88-vdW and RPBE are single points on those structures. optB88-vdW is close kin to rev-vdW-DF2, so their agreement shows little, and RPBE has no dispersion, so it binds large fragments too weakly. A star marks what is adsorbed. Each fragment is alone in its cell on a clean face, where a film that grows is crowded and rough. Energies are electronic, with no zero-point energy unless they say so. The slab is Ir48Si48, with its lowest 48 atoms held, in a cell of 1.57 nm² by 25 Å, with a dipole correction. Its k-mesh is 2×2 shifted for structures and 2×2 shifted for energies, which are extrapolated from a Gaussian smearing of 0.2 eV. Each energy had a search for lower electronic states. rev-vdW-DF2's also tested for a magnet, and the other methods have spin only where it found one. Free molecules and solids were relaxed in rev-vdW-DF2 too, in cells and meshes of their own, and each method has one cutoff for them and the slab. Atoms count as bonded within 1.22 times the sum of their covalent radii plus 0.1 Å, and hollows of different stacking aren't told apart. Wavenumbers are with the slab held still, so by the reduced mass the stretch of a bond to one of its atoms is too low, by up to about half where that atom is much the lighter.", "search": "The learned potential PET-MAD relaxed 112 starts, which were made by bringing the free molecule down onto the face, so a form that lies behind a barrier isn't among them. It then tried 96 changes to the lowest. Another learned potential relaxed 144 more starts. DFT relaxed 4 of the proposed structures.", "known_errors": ["Against 9 binding energies of H, O and small molecules on Ru, Rh and Ir, derived from measurements, the mean absolute error was 0.33 eV (29% of the mean size) in rev-vdW-DF2, 0.49 (43%) in r²SCAN+rVV10, 0.33 (29%) in optB88-vdW and 0.29 (25%) in RPBE. In rev-vdW-DF2, all of them were too strong. RPBE's error is mostly that of NH₃ and two alkanes, which it binds too weakly or not at all. In rev-vdW-DF2, 7 differences between them of over 0.2 eV (0.61 on average) were 25% off, and 100% had the right sign. So rev-vdW-DF2 missed our pass mark (0.2 eV and 25%, with differences under 50% off and 85% right in sign). Trends between faces are barely tested. No measured case had a halogen, a precursor or a large ligand, or was on Mo or a compound.", "A random 75 early fragments were searched again, about three times as hard and from another seed. In rev-vdW-DF2 that found a state over 0.1 eV lower (3% of a mean formation energy) in 6 of them, by at most 0.8 eV. The larger ones among them had had about 50 to 65 starts on PET-MAD, where later ones have 112."], "adsorption_energy_eV": {"reaction": "SiCl3OC(CH3)(CHC(CH3)(O))(g) → SiCl3OC(CH3)(CHC(CH3)(O))*", "rev-vdW-DF2": -2.17, "r²SCAN+rVV10": -2.53, "optB88-vdW": -2.33, "RPBE": -0.47, "range": "2.06 eV, 110% of their mean size (0.36 eV without RPBE)", "signs": "agree"}, "formation_energy_eV": {"reaction": "5 CH4(g) + 2 H2O(g) + SiH4(g) + 3 HCl(g) → SiCl3OC(CH3)(CHC(CH3)(O))* + 12 H2(g)", "rev-vdW-DF2": 0.34, "r²SCAN+rVV10": 0.5, "optB88-vdW": -0.05, "RPBE": 3.58, "range": "3.63 eV, 325% of their mean size (0.55 eV without RPBE)", "signs": "differ"}, "desorption": {"about": "Whole, by detailed balance with an ideal gas, assuming that every collision sticks with no barrier, on 15 sites a nm². It may react sooner. The adsorbate's atoms vibrate harmonically on a rigid slab, with imaginary modes and those under 50 cm⁻¹ raised to that, which understates the entropy of what is loosely bound.", "°C": [200, 300, 400], "rev-vdW-DF2_zero_point_change_on_adsorbing_eV": -0.0, "free_energy_of_adsorption_at_10_Pa_eV": {"rev-vdW-DF2": [-0.66, -0.35, -0.05], "r²SCAN+rVV10": [-1.03, -0.72, -0.41], "optB88-vdW": [-0.83, -0.52, -0.21]}, "log10_rate_constant_per_s": {"rev-vdW-DF2": [-3.3, 0.6, 3.3], "r²SCAN+rVV10": [-7.2, -2.6, 0.6], "optB88-vdW": [-5.1, -0.9, 2.1], "range": [3.9, 3.2, 2.7]}, "unbound_at_this_structure_or_too_weakly_bound_for_a_rate_in": ["RPBE"]}, "in_rev-vdW-DF2": {"bonded": "O to 1 Si; C to 1 Si", "bonds_to_the_slab_Å": {"O6–Si(s)": [1.7], "C9–Si(s)": [1.97]}, "own_bonds_Å": {"C1–C5": 1.49, "C5–O6": 1.38, "C5–C7": 1.36, "C7–C9": 1.51, "C9–C10": 1.52, "C9–O14": 1.46, "O14–Si15": 1.6, "Si15–Cl16": 2.05, "Si15–Cl17": 2.04, "Si15–Cl18": 2.05}, "bader_charge_e": -1.37, "bader_charges_e": {"C1": 0.03, "C5": 0.49, "O6": -1.34, "C7": -0.05, "C9": -0.1, "C10": 0.01, "O14": -1.37, "Si15": 2.97, "Cl16": -0.74, "Cl17": -0.73, "Cl18": -0.73}, "work_function_eV": {"clean": 4.95, "with_it": 4.89}, "largest_move_of_a_slab_atom_Å": 0.21, "wavenumbers_cm-1": "21 32 33 47 70 82 99 137 147 154 181 186 197 216 232 251 260 292 306 344 417 445 499 513 563 576 592 642 742 794 849 916 1001 1013 1018 1054 1074 1143 1162 1289 1353 1356 1406 1414 1425 1430 1575 2911 2931 2970 3002 3032 3036 3082", "poses_and_their_eV_above_it_on_the_structures_mesh": [["O to 1 Si; C to 1 Si", 0.0], ["O to 1 Si; C to 1 Si", 0.07]], "structure_Å": "C1 0.00 0.00 2.68; H2 -0.05 0.75 1.87; H3 -1.02 -0.29 2.97; H4 0.50 0.49 3.54; C5 0.82 -1.17 2.25; O6 2.09 -0.82 1.84; C7 0.37 -2.46 2.33; H8 -0.67 -2.58 2.63; C9 1.09 -3.77 2.15; C10 2.48 -3.82 2.76; H11 2.43 -3.62 3.84; H12 2.95 -4.80 2.59; H13 3.12 -3.06 2.29; O14 0.20 -4.74 2.77; Si15 0.33 -6.18 3.47; Cl16 1.64 -7.43 2.49; Cl17 0.91 -6.06 5.42; Cl18 -1.54 -7.01 3.38; Si(s) 2.32 -0.79 0.17; Si(s) 1.05 -4.08 0.21"}, "run_times": ["a search for a fragment's poses with the learned potential PET-MAD (114 atoms): 1,282 s on 16 vCPUs (Intel Xeon).", "relaxations with a learned potential, and not DFT (114 atoms): 47 s on one shared H100.", "rev-vdW-DF2 relaxation of a slab, 5 runs (96 to 114 atoms): 55 to 311 s each on 16 vCPUs (AMD EPYC).", "rev-vdW-DF2 single point on a slab, with a search for lower electronic states, 3 runs (96 to 114 atoms): 29 to 674 s each on 16 vCPUs (AMD EPYC, Intel Xeon).", "r²SCAN+rVV10 single point on a slab, with a search for lower electronic states, 2 runs (96 to 114 atoms): 116 to 603 s each on 16 vCPUs (AMD EPYC, Intel Xeon).", "optB88-vdW single point on a slab, with a search for lower electronic states, 2 runs (96 to 114 atoms): 31 to 50 s each on 16 vCPUs (AMD EPYC).", "RPBE single point on a slab, with a search for lower electronic states, 2 runs (96 to 114 atoms): 21 to 52 s each on 16 vCPUs (AMD EPYC, Intel Xeon).", "rev-vdW-DF2 force constants of an adsorbate by finite differences in the DFT code, 3 runs (114 atoms): 754 to 1,830 s each on 16 vCPUs (AMD EPYC, Intel Xeon)."]}